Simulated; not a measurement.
{"formula": "SrCa4O5", "space_group": "C2/m", "property": "point defect", "of": {"defect": "La on Sr's site"}, "method": {"name": "r²SCAN supercell at one k-point, searched from several starting structures in PBEsol, corrected for its size, and set against HSE06's band edges", "program": "VASP 6.6.1, with our DFT code for the band edges and the permittivity, and pydefect 0.10.1 for the correction"}, "notes": ["Charges from +1 to −1 were calculated, in a supercell of 80 atoms whose images lie 10.9 Å apart. There, at one mean-value k-point, away from Γ, VASP relaxed ten defect structures with PBEsol, and then, with r²SCAN, the best at each charge that the defect held. A relaxation stops, often at its first step in the second functional, once it is predicted to gain under 4 meV more in the first or 8 meV in the second, and that gain is counted. One that runs out of steps may have up to 50 meV left. The size correction (after Kumagai and Oba) uses a static permittivity of 15.0 to 16.1 by axis.", "The remaining notes are on the crystal's structure and ground state.", "The gap in r²SCAN is typically 20 to 30% too narrow, by our tests."], "caution": "Some of these results are doubtful; see the notes after them.", "values": {"host_band_gap_eV": 5.16, "stable_charges": [1, 0], "further_charges_may_be_stable": true, "transition_levels": [{"charges": "+1/0", "above_valence_band_eV": null, "below_conduction_band_eV": null}], "formation_energy_with_fermi_level_at_valence_band_top_eV": {"+1": -3.95, "0": null}, "formation_energy_with_fermi_level_in_mid_gap_eV": -1.36, "growth_for_these_energies": {"favours_the_defect": "most", "chemical_potentials_from_elements_at_0_K_eV": {"La": -0.28, "Sr": 0.0}, "in_equilibrium_with": ["the phases into which the crystal would decompose, in its place", "elemental Sr", "solid SrO from the Materials Project", "solid La₂O₃ from the Materials Project"]}, "unpaired_electrons": {"+1": 0, "0": 1}}, "structure": {"cell": {"a": 11.429, "b": 3.44, "c": 8.452, "beta": 119.49}, "sites": [["Sr", "2a", 0, 0, 0], ["Ca", "4i", 0.1979, 0, 0.7962], ["Ca", "4i", 0.399, 0, 0.5952], ["O", "2c", 0, 0, 0.5], ["O", "4i", 0.2039, 0, 0.3082], ["O", "4i", 0.3951, 0, 0.1074]], "relaxed_in": "r²SCAN", "starting_structure": "a calculated one from the Alexandria database"}, "ground_state": {"method": "r²SCAN", "program": "our DFT code", "energy_above_hull_meV_per_atom": 20, "magnetic_order": "none"}, "notes_on_the_results": {"notes": ["Aligned by the mean electrostatic potential, HSE06's valence-band top lies 0.73 eV below r²SCAN's, and its conduction-band bottom 0.37 eV above r²SCAN's, whose gap is 4.06 eV with the supercell's settings. Unless it is said below, a deep level stays put while those edges move, so its depth changes by that edge's shift.", "It isn't known whether the defect can turn negative.", "At a charge of +1, it has 6 O at 2.43 Å, where Sr had 6 O at 2.50 Å. At a charge of 0 the defect has the localised electron. 36% of its orbital is on one La, with 7% on one Ca nearby. The La's 6 bonds to O, of 2.43 Å, lengthen by between 0.02 and 0.06 Å.", "These energies put the crystal 20 meV per atom above its competing phases of other formulas, which is within the functional's error, so it is taken as level with them, which narrows the chemical potentials' range or fixes them.", "The following capture's numbers are only for information, and aren't settled, since the energy of one of its two charges isn't. At a charge of 0 the defect can capture a hole from the valence-band top, which frees 4.83 eV. The atoms then move, by 1.2 amu^½ Å in mass-weighted distance, and give 0.67 eV to phonons, so the emission peaks at 4.15 eV. Of that relaxation, 0.37 eV is the correction for the cell's size, mostly for the ions' polarisation beyond it. The motion and its forces are only those within the cell. By the forces that set off that motion, the phonons' mean energy is 57 meV, and so the Huang–Rhys factor is 12. That makes the band 0.46 eV wide at half its height in the cold, and 0.52 eV at 300 K. The two states' parabolas cross 6.4 eV up, which is the classical barrier to capture without light. Any error in HSE06's gap passes into these energies.", "Where La has a partly filled d or f shell, its levels are less sure, since r²SCAN misplaces such a shell. At a charge of −1 the extra electrons spread widely from each of the search's usual starting structures that settled in PBEsol, whose conduction band lies too low. So four distorted starting structures were relaxed again at a k-point where that band lies 0.59 eV higher. None gave a settled structure with those electrons localised in the gap. A DX centre isn't ruled out.", "At a charge of 0 the electron settles on La, whose empty 4f levels r²SCAN puts too low, so that charge's energy and levels aren't settled.", "These numbers aren't settled, and are only for information. With the Fermi level at the valence-band top, the formation energy came out at 0.88 eV at a charge of 0. A localised carrier's energy is from an orbital of the distorted cell without it, and moves with its band edge from r²SCAN to HSE06. Counted from the valence-band top, the runs put the level (+1/0) at 4.83 eV.", "O₂ is taken as no richer than at 1000 K and 1 bar, and all else is at 0 K. With the Fermi level less than 3.95 eV above the valence-band top its energy is below zero, so it would form until it had pushed the Fermi level back.", "Only the nearest neighbours are listed, so longer bonds may be left out. HSE06 often makes so wide a gap too narrow, by a few tenths of an eV or, in the widest, by over 2 eV, so levels may lie further from one edge or both than is given, and one just inside the true gap may be missed. The edges' error also passes into the formation energies of charged states, and of those with a shallow or localised carrier."], "on_the_method": {"known_error": "Twenty donors' levels were 0.15 eV from measured ones on average, but the seven deeper than 0.1 eV were 0.4 off and the worst 1.4; formation energies were 0.5 eV off for Schottky and Frenkel pairs, nearly all in halides, and a like calculation of neutral oxygen vacancies was 0.8 eV off."}}, "run_times": {"this_property": ["Our DFT code, r²SCAN single point (10 atoms, 81 k-points): 8 s on 4 vCPUs (AMD EPYC).", "Our DFT code, HSE06 single point (10 atoms, 36 k-points): 27 s on 16 vCPUs (AMD EPYC).", "Our DFT code, r²SCAN single point with band energies (10 atoms, 144 k-points, bands at 4 k-points): 10 s on 4 vCPUs (AMD EPYC).", "Our DFT code, r²SCAN DFPT Γ-point phonons, permittivity and Born charges with their ground state (10 atoms, 81 k-points, further k-points of its own for the field's response): 19 s on 16 vCPUs (AMD EPYC).", "pydefect, finite-size charge corrections, 14 runs: 1 to 2 s each on 4 vCPUs (Intel Xeon), summing to 23 s.", "Its runs, timed or not, include those on the perfect crystal, and any on an element, but not those behind its hull of competing phases."]}}